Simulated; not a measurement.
{"formula": "YNbO4", "space_group": "C2/c", "property": "thermal expansion", "method": {"name": "the quasi-harmonic approximation to first order (Grüneisen's relation), by finite displacements in r²SCAN", "program": "The DFT code for the forces and stresses, with our own scripts for the phonons and their sums", "known_error": "In our test of r²SCAN on 31 insulators without moments, mostly simple and all bonded in three dimensions, which left out unsettled results, the mean coefficient near 300 K was typically 9% from the measured one, and nine in ten were within 20%."}, "notes": ["Wavevectors q are in the reciprocal axes of the conventional cell. After ≡ comes the shortest equivalent one.", "The remaining notes are on the crystal's structure and ground state.", "In a wide-gap oxide of Ti, V, Nb, Ta, Mo or W, the gap in r²SCAN is typically 0 to 15% below the measured edge of absorption, by our tests."], "caution": "Some of these results are doubtful; see the notes after them.", "structure": {"cell": {"a": 7.084, "b": 10.984, "c": 5.093, "beta": 131.81}, "sites": [["Y", "4e", 0, 0.1284, 0.25], ["Nb", "4e", 0, 0.6081, 0.25], ["O", "8f", 0.1604, 0.2896, 0.6617], ["O", "8f", 0.2469, 0.4676, 0.2016]], "relaxed_in": "r²SCAN", "starting_structure": "a measured one from the Crystallography Open Database"}, "values": {"mean_linear_expansion_at_300_K_1e-6_per_K": null}, "ground_state": {"method": "r²SCAN", "program": "dft", "energy_above_hull_meV_per_atom": 0, "magnetic_order": "none"}, "notes_on_the_results": {"notes": ["The expansion isn't settled, since its modes vary too much over the zone: a set of wavevectors and a finer one give mean linear coefficients of 9.3 and 9.8 × 10⁻⁶/K, and differ by up to 5.8 in one direction. The numbers that follow may be far off, and aren't counted as results. The phonons are frozen waves at 4 special wavevectors, in supercells of up to 24 atoms, with the crystal pulled and pushed by up to 0.8%. As a check, a set that samples the zone more coarsely (3 special wavevectors, in supercells of up to 24 atoms) gives a mean coefficient of 9.3 × 10⁻⁶/K and a mean Grüneisen parameter of 1.57, both at 300 K. In one direction the two sets' coefficients differ by up to 5.8 × 10⁻⁶/K. Both sets were chosen from the lattice alone, since none of the learned potentials could guide the choice.", "At 300 K the mean linear coefficient is 9.8 × 10⁻⁶/K: 33.5 along a, 10.8 along b and 17.7 along c. The mean coefficient is 4.9 at 100 K, 8.3 at 200 K, 10.4 at 400 K and 10.8 at 500 K. By 700 K its length in one direction has changed by over 1.7%, beyond which this first-order theory isn't trusted. At face value, and if the crystal stays solid, it gives 11.1 at 700 K, 11.3 at 1000 K, 11.4 at 1300 K and an average of 10.9 from 300 to 1000 K, which isn't counted as a result. The modes and the stiffness are kept as at 0 K, so above 300 K a real crystal's coefficient usually rises further than these do.", "At 300 K the coefficient is the mean Grüneisen parameter, 1.64, times the heat capacity, 2.54 J/(K cm³), over three times the bulk modulus, 142.2 GPa by Reuss's bound, all at the volume that zero-point motion gives at 0 K. The first two multiply to the thermal pressure coefficient, by which the pressure rises at fixed volume: 4.16 MPa/K. The full quasi-harmonic approximation, which lets the crystal soften as it swells, gives 15.5 × 10⁻⁶/K, which differs by over 15%, and so isn't counted as a result. In our test on alkali halides it was 30 to 60% above measurement in PBEsol, and 10 to 25% in r²SCAN, while the first-order value was within 10% in both. Here the full approximation takes each frequency as a straight line in the strain. In our test on seven cubic crystals, a fifth to a third of its rise over the first-order value came from that simplification.", "The lowest third of the modes, at 155 cm⁻¹ on average and with 40% of their kinetic energy on Y, have a Grüneisen parameter of 2.12, and add 5.3 × 10⁻⁶/K to the mean coefficient. For the middle third (318 cm⁻¹, 82% on O) those are 1.52 and 3.3, and for the highest (624 cm⁻¹, 90% on O) 0.91 and 1.2. In the coarser set of wavevectors the parameters differ from these by up to 0.24, and the frequencies by up to 4%. Modes with a negative Grüneisen parameter cancel under 1% of what the rest adds. In the coarser set that share is 0%.", "In so low a symmetry the expansion's principal directions needn't be the cell's axes. The three principal coefficients are −17.5, 10.8 and 36.0 × 10⁻⁶/K at 300 K. The lowest lies at 78° to a, 90° to b and 54° to c, and the highest at 12° to a, 90° to b and 36° to c. At that rate β changes by +2.10° for each 1000 K.", "Zero-point motion changes the static crystal's volume by +0.68%, and warming to 300 K by a further +0.54%, which makes 12.46 Å³ per atom. That takes the bulk modulus from the static crystal's 148.0 GPa to 132.7. The heat capacity at 300 K is 19.0 J/(K·mol of atoms) at constant volume, and 19.2 at constant pressure.", "The calculated modes' frequencies follow, in cm⁻¹ at the volume of 0 K, with each one's Grüneisen parameter under an even pressure in brackets. At the zone-boundary point q = (1, 0, 0) ≡ (0, 1, 0), which stands for 25.0% of the zone: 74 (6.11), 77 (2.31), 99 (2.93), 111 (0.30), 117 (2.36), 136 (3.83), 140 (4.71), 168 (1.21), 172 (2.42), 185 (1.16), 188 (1.65), 208 (1.75), 211 (3.48), 225 (0.76), 256 (1.00), 259 (1.51), 286 (2.36), 305 (1.75), 316 (−0.06), 327 (0.97), 400 (1.30), 410 (1.77), 416 (1.20), 417 (1.43), 417 (1.06), 434 (1.72), 470 (1.58), 505 (1.39), 587 (0.20), 648 (0.75), 676 (0.54), 697 (0.64), 711 (0.23), 734 (0.33), 808 (0.58), 821 (0.62). At q = (1/2, 1/2, 0), which stands for 25.0% of the zone: 75 (5.44), 108 (1.64), 129 (1.65), 132 (1.02), 149 (1.38), 158 (3.23), 164 (2.43), 182 (0.92), 182 (2.69), 200 (1.66), 206 (1.71), 216 (1.88), 218 (1.35), 219 (2.92), 237 (0.90), 261 (2.23), 287 (1.13), 305 (1.43), 315 (1.87), 353 (1.04), 367 (1.29), 373 (1.46), 397 (1.91), 425 (0.72), 434 (1.65), 436 (1.34), 471 (1.25), 481 (1.41), 610 (0.50), 635 (0.63), 639 (0.55), 664 (0.31), 725 (0.54), 783 (0.31), 805 (0.48), 807 (0.55). At q = (1/2, 1/2, 1/2), which stands for 25.0% of the zone: 78 (2.45), 114 (2.48), 116 (2.43), 142 (1.67), 154 (2.02), 162 (1.51), 177 (0.68), 178 (1.85), 188 (2.52), 200 (2.59), 204 (1.60), 209 (2.18), 233 (1.16), 240 (2.10), 240 (0.94), 263 (1.93), 312 (1.69), 316 (1.81), 324 (1.44), 333 (1.56), 366 (1.02), 374 (1.04), 386 (1.42), 432 (1.13), 437 (1.42), 446 (1.60), 462 (1.53), 475 (1.50), 610 (0.40), 619 (0.48), 653 (0.60), 660 (0.41), 696 (0.37), 787 (0.44), 800 (0.46), 837 (0.57). At q = (1, 0, 1/2), which stands for 25.0% of the zone: 2 × 113 (1.98), 2 × 128 (1.73), 2 × 149 (1.18), 2 × 156 (1.88), 2 × 210 (1.37), 2 × 221 (1.76), 2 × 231 (2.48), 2 × 244 (1.74), 2 × 334 (1.69), 2 × 341 (2.04), 2 × 363 (1.39), 2 × 407 (1.09), 2 × 435 (1.58), 2 × 470 (1.31), 2 × 620 (0.33), 2 × 648 (0.49), 2 × 735 (0.44), 2 × 812 (0.49).", "In DFT the crystal has no imaginary mode at the wavevectors that were calculated for these numbers, at the volume that it has at rest. But in the learned potentials PET-OMAD, PET-MAD and PET-OMat, which relax the structure in place of DFT, the crystal has imaginary modes of 41i, 39i and 52i cm⁻¹ at rest or under a slight strain. None of the distortions that DFT tried, which a separate search in learned potentials chose and which were frozen in with nothing relaxed, lowers its energy by as much as 0.3 meV per atom. If it has a very soft mode after all, so few wavevectors miss what that adds. Left out are defects, melting and other changes of phase, and any anharmonicity beyond the modes' shift with strain.", "A separate calculation of its harmonic spectrum, by frozen waves, found no imaginary mode at its own wavevectors."]}, "run_times": {"this_property": ["The learned potential PET-OMAD, relaxation, and quasi-harmonic phonons in supercells (12-atom unit cell): 2.1 min on 4 vCPUs (AMD EPYC).", "The learned potential PET-MAD, relaxation, and quasi-harmonic phonons in supercells (12-atom unit cell): 2.9 min on 4 vCPUs (AMD EPYC).", "The learned potential PET-OMat, relaxation, and quasi-harmonic phonons in supercells (12-atom unit cell): 2.1 min on 4 vCPUs (AMD EPYC).", "The learned potential PET-MAD, search for soft phonons and shears in small supercells, with nothing relaxed (12-atom unit cell, 6 irreducible q-points): 27 s on 4 vCPUs (AMD EPYC).", "The learned potential PET-OMat, search for soft phonons and shears in small supercells, with nothing relaxed (12-atom unit cell, 6 irreducible q-points): 21 s on 4 vCPUs (AMD EPYC).", "r²SCAN single point, 80 runs: from 7 s (24 atoms, 48 k-points) to 16 s (24 atoms, 140 k-points) on 16 vCPUs (AMD EPYC), summing to 14 min.", "r²SCAN single point, 488 runs: from 8 s (12 atoms, 144 k-points) to 36 s (24 atoms, 40 k-points) on 4 vCPUs (AMD EPYC), summing to 2.9 h.", "Together these used 16 vCPU-hours."]}}